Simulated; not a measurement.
{"material": "amorphous Ti₇₁Zr₂₉ oxide", "nominal_atomic_percent": {"O": 66.67, "Ti": 23.67, "Zr": 9.67}, "how_its_cells_were_made": "The learned potential PET-MAD-S 1.6 cooled 6 melts of about 102 atoms (starting temperature 3300 to 3800 K) at 72 to 84 K/ps, with its pressure corrected to DFT's, to 45% of their starting temperature, and then to 300 K in a few ps. VASP, in r²SCAN+rVV10 without spin, then relaxed each glass's atoms and volume at 0 K. Springs kept the hot anions from pairing. So fast a quench leaves more disorder than a real glass has, and the composition may really crystallise or unmix.", "cell": "Number 3 of 6. One cell's values scatter about the glass's.", "atoms_in_the_cell": {"O": 66, "Ti": 24, "Zr": 9}, "structure": {"method": "A learned potential's quench, last relaxed in r²SCAN+rVV10 by our DFT code.", "cubic_cell_side_angstrom": 10.504, "positions_angstrom": {"O": [[7.47, 8.41, 1.7], [4.71, 6.98, 1.13], [6.43, 0.92, 1.3], [8.52, 6.3, 7.88], [4.8, 9.19, 0.36], [3.85, 7.36, 8.78], [5.9, 8.85, 5.33], [4.12, 1.13, 0.28], [5.81, 0.19, 3.77], [4.86, 1.87, 8.58], [6.04, 3.99, 6.46], [8.11, 1.87, 4.89], [3.7, 7.91, 3.62], [8.79, 10.44, 0.19], [10.29, 6.12, 9.61], [0.6, 3.86, 8.47], [9.55, 10.49, 5.94], [5.92, 1.17, 6.4], [1.81, 6.69, 5.39], [2.06, 6.66, 0.38], [9.95, 7.41, 5.89], [3.52, 4.99, 2.69], [6.98, 1.03, 9.42], [7.36, 9.51, 7.15], [8.88, 2.98, 10.17], [2.4, 0.51, 7.93], [8.7, 1.23, 7.82], [0.65, 9.58, 3.52], [6.36, 3.76, 9.37], [2.76, 2.21, 2.35], [6.79, 6.35, 10.17], [10.41, 8.25, 1.06], [6.79, 9.01, 9.48], [4.91, 2.87, 4.03], [8.36, 3.85, 7.72], [3.42, 2.69, 6.55], [1.25, 5.96, 3.18], [2.65, 2.87, 9.75], [0.58, 2.09, 6.59], [3.54, 0.09, 5.49], [3.78, 8.22, 6.52], [0.6, 1.93, 3.61], [4.64, 9.88, 8.13], [9.4, 6.64, 3.16], [2.39, 9.32, 9.75], [9.02, 0.95, 2.36], [9.76, 9.0, 8.45], [2.68, 4.93, 7.66], [0.12, 4.76, 6.07], [8.61, 9.23, 4.09], [1.07, 0.41, 1.18], [1.52, 7.41, 7.85], [7.98, 3.17, 2.34], [6.2, 6.71, 6.99], [1.03, 4.33, 1.02], [6.43, 5.46, 2.58], [3.46, 10.4, 2.85], [8.81, 5.37, 1.1], [2.34, 4.02, 4.85], [8.12, 5.38, 4.94], [5.21, 3.28, 1.28], [0.29, 1.16, 9.09], [9.98, 4.17, 3.57], [4.01, 4.87, 10.28], [1.21, 9.5, 6.46], [4.16, 5.73, 5.39]], "Ti": [[9.75, 2.67, 8.6], [5.38, 0.1, 9.78], [3.4, 7.82, 10.43], [4.39, 3.8, 5.4], [10.3, 9.09, 5.08], [1.69, 0.58, 2.82], [1.49, 3.71, 6.59], [3.01, 6.52, 6.8], [3.02, 6.33, 3.97], [5.78, 8.43, 7.12], [4.4, 9.52, 4.32], [10.14, 7.25, 8.07], [10.4, 5.97, 4.7], [8.24, 10.06, 8.9], [9.18, 2.38, 3.59], [4.13, 1.04, 6.94], [6.31, 7.91, 0.49], [0.32, 0.44, 7.26], [8.01, 1.59, 0.88], [7.41, 5.34, 6.55], [4.91, 5.17, 1.57], [2.66, 9.07, 7.86], [8.17, 5.08, 2.84], [4.61, 3.13, 10.04]], "Zr": [[7.39, 10.45, 5.26], [0.12, 6.36, 1.36], [1.56, 3.72, 2.93], [4.8, 1.51, 2.47], [9.2, 9.38, 2.05], [1.96, 4.83, 9.76], [2.1, 0.92, 10.05], [8.17, 5.1, 9.64], [6.8, 2.44, 7.79]]}}, "density": {"method": "The volume that VASP's r²SCAN+rVV10 gave after the learned potential's quench.", "known_error": "It was 4% from the measured density (root mean square) in 45 oxide glasses and dense films.", "g_per_cm3": 4.33}, "thermal_conductivity": {"method": "Calculated by the harmonic theory of Allen and Feldman, in r²SCAN+rVV10 without spin, by our plane-wave PAW DFT code. That relaxed the cell's atoms again at its volume, to 0.003 eV/Å, and found its force constants by perturbation theory, at 500 eV and Γ. They were interpolated to 4×4×4 wavevectors, with the long-ranged forces of the Born charges. A mode's diffusivity sums its couplings to the others by the heat flux, and we gave that sum's delta function a Gaussian's standard deviation of 1.2 meV, which is four spacings of the lower half of the modes. The modes have Bose–Einstein statistics, and the structure is frozen at every temperature. Anharmonicity, the long free paths of sound waves, any electrons' heat and a film's interfaces are left out.", "known_error": "It usually reads low, and it failed its check on films. For about 55 bulk oxide glasses at room temperature, it gave a median 0.8 of the measured value, and 0.65 to 1.1 for eight in ten. About a quarter of those were measured as diffusivities, which we multiplied by our own heat capacities. For 19 oxide and nitride films the median was 0.8 too, but that range was 0.5 to 1.6, and it predicted the changes between one laboratory's films no better than assuming none. In–Zn and In–Ga–Zn oxides read 0.45 to 0.75, and no oxide of Hf or Zr could be checked. Other temperatures are nearly unchecked, and the cold values can be much lower still, as Si₃N₄'s was at 100 K.", "at_300_k_w_per_m_k": 1.11, "along_x_y_and_z_at_300_k_w_per_m_k": [1.09, 1.24, 0.994], "by_temperature_w_per_m_k": {"100 K": 0.494, "150 K": 0.724, "200 K": 0.894, "250 K": 1.02, "300 K": 1.11, "400 K": 1.22, "500 K": 1.28, "600 K": 1.32}}, "dielectric_response": {"method": "Perturbation theory in r²SCAN+rVV10 by our DFT code, on a shifted 2×2×2 mesh, with the ions' part from the harmonic modes at Γ. One soft mode can dominate that part in a cell.", "known_error": "These weren't themselves checked against measurements. In 356 oxide cells both constants were a median 2% above those of a method in VASP, whose static constant erred by about 25% against measured oxides. That one was 1.6 to 1.8 times too high for five of nine films with much La or Zr, and only 0.4 to 0.6 of the four highest measured constants, those of Nb₂O₅, SrTa₂O₆, LaLuO₃ and a bismuth borate.", "electronic_dielectric_constant": 5.27, "static_dielectric_constant": 27.2, "mean_born_charges_e": {"O": -2.6, "Ti": 5.09, "Zr": 5.52}}, "run_times": ["r²SCAN+rVV10 relaxation, perturbation theory with a field and Allen–Feldman sums in our DFT code (99 atoms): 523 s on 16 vCPUs (AMD EPYC)."]}